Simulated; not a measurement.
{"material": "amorphous Zr₁O₁.₄₅N₀.₃₆ on 4H-SiC", "family": "amorphous insulators on GaN and silicon carbide", "design": {"channel": "4H-SiC", "host": "Zr", "guest": null, "share": 0.5, "nitrogen": 0.2}, "what": "one cell of amorphous Zr₁O₁.₄₅N₀.₃₆", "formula": "Zr36N14O51", "method": "Quenched from the melt with the learned potential PET-MAD, which also gave the vibrations, and relaxed with its cell in r²SCAN (our DFT code). The gap with vibrations is from one snapshot, so its difference from the gap at rest is noisy. A gap is at Γ. It passes over one filled level for every 20 anions, and up to as many empty ones that are spread over fewer than ten atoms. The optical permittivity is from r²SCAN in VASP.", "check_against_measurements": {"summary": "Barriers for holes were compared with 18 photoemission values from three groups, mostly of simple oxides on GaN. A change of insulator within one group's values was 0.63 eV off, against 1.03 eV for predicting no change, but among the metal oxides alone it was hardly better than predicting no change. Barriers for electrons failed the same check (1.6 eV off, no better than no change), and oxynitrides, the interface's own dipole and the other properties are unchecked.", "properties": {"barrier for holes": {"bar": "missed, with an error in a change of 0.63 eV, where 0.5 was allowed and predicting no change gives 1.03", "least_change_taken_as_resolved": "0.65 eV"}}, "failed": {"barrier for electrons": "an error in a change of 1.63 eV, against a bar of 0.50 and 1.60 for predicting no change"}}, "known_limit": "Against 12 measured cases on GaN and SiC, ten of this method's conduction edges were within about 0.8 eV, as often high as low. MgO's was about 3 eV too low, and that of an oxide of Al and Ti 1.5 eV too high. So a change in the barrier for electrons between insulators was no better than predicting none.", "caveats": ["By our own rule, a cell is partly crystallised if its cations' strongest Bragg peak is over half a perfect crystal's. Glassy ones have 0.15 to 0.4 of it, and some lie between.", "The hybrid's gaps of these glasses can miss those of real films by about 2 eV either way. Silica's is 9.9 eV against a measured 8.9 (Afanas'ev and Stesmans, 2000), and MgO's barriers on GaN are 2.3 eV for holes and 0.1 for electrons, against a measured 1.2 and 2.8 (Supardan and colleagues, 2019)."], "quench_ps": 13.8, "partly_crystallised": false, "density_g_cm3": 5.328, "optical_permittivity_zz": 5.201, "gap_ev": {"r2scan": 3.267, "hse06": 4.099, "dielectric_dependent_pbe0": 4.384, "dielectric_dependent_pbe0_with_vibrations": 4.079}, "cations": {"Zr": {"anions_around": 6.333, "median_bond_angstrom": 2.149}}, "largest_force_left_ev_angstrom": 0.041, "structure_from_learned_potential": {"lattice_angstrom": [[10.975, 0.0, 0.0], [0.0, 10.975, 0.0], [0.0, 0.0, 10.975]], "sites_fractional": [["Zr", 0.2508, 0.1812, 0.7964], ["Zr", 0.0757, 0.8898, 0.2312], ["Zr", 0.5702, 0.865, 0.1976], ["O", 0.8416, 0.3937, 0.4161], ["Zr", 0.9346, 0.3282, 0.2612], ["O", 0.2573, 0.2442, 0.3487], ["N", 0.6021, 0.4095, 0.125], ["Zr", 0.6788, 0.5808, 0.198], ["O", 0.2579, 0.6037, 0.72], ["O", 0.9846, 0.4876, 0.7021], ["O", 0.2563, 0.1713, 0.6031], ["Zr", 0.3818, 0.7417, 0.7029], ["O", 0.1854, 0.3616, 0.7496], ["N", 0.9422, 0.7389, 0.8952], ["N", 0.4609, 0.5755, 0.8703], ["Zr", 0.469, 0.3931, 0.9835], ["O", 0.2162, 0.7671, 0.3056], ["Zr", 0.5893, 0.7167, 0.9449], ["Zr", 0.0382, 0.105, 0.0191], ["Zr", 0.0966, 0.6135, 0.3119], ["O", 0.2773, 0.7399, 0.0528], ["Zr", 0.3574, 0.6503, 0.1906], ["O", 0.1487, 0.2514, 0.946], ["O", 0.3172, 0.4347, 0.527], ["O", 0.7692, 0.6676, 0.0538], ["O", 0.0554, 0.0063, 0.5719], ["O", 0.7674, 0.9877, 0.4733], ["Zr", 0.6266, 0.723, 0.476], ["Zr", 0.2875, 0.9208, 0.9545], ["O", 0.5314, 0.8847, 0.4987], ["Zr", 0.9536, 0.5816, 0.0521], ["Zr", 0.6043, 0.2349, 0.2167], ["Zr", 0.3384, 0.8835, 0.4169], ["O", 0.9586, 0.908, 0.3673], ["O", 0.6463, 0.0283, 0.2633], ["N", 0.4281, 0.9742, 0.1063], ["Zr", 0.6561, 0.3875, 0.4657], ["Zr", 0.8351, 0.0573, 0.2959], ["O", 0.1987, 0.0052, 0.351], ["Zr", 0.5484, 0.0252, 0.9599], ["O", 0.5988, 0.1845, 0.0321], ["N", 0.9331, 0.9892, 0.1474], ["Zr", 0.7557, 0.3445, 0.012], ["O", 0.8752, 0.4606, 0.9202], ["O", 0.6587, 0.0897, 0.8129], ["O", 0.0998, 0.5255, 0.9398], ["O", 0.3719, 0.2499, 0.129], ["Zr", 0.9114, 0.8847, 0.5412], ["Zr", 0.0356, 0.8743, 0.8024], ["O", 0.4646, 0.8333, 0.8602], ["O", 0.8303, 0.4678, 0.154], ["N", 0.9969, 0.7294, 0.1693], ["O", 0.9548, 0.1706, 0.3778], ["O", 0.8723, 0.9584, 0.7052], ["Zr", 0.0303, 0.365, 0.8578], ["O", 0.0012, 0.76, 0.6556], ["O", 0.2155, 0.7917, 0.8387], ["Zr", 0.8713, 0.6417, 0.7239], ["Zr", 0.3797, 0.2769, 0.4887], ["N", 0.6641, 0.8874, 0.0249], ["N", 0.6334, 0.3761, 0.8616], ["O", 0.4478, 0.7688, 0.3187], ["O", 0.3852, 0.0549, 0.8624], ["N", 0.7949, 0.2307, 0.1815], ["O", 0.4275, 0.054, 0.3601], ["O", 0.7842, 0.7374, 0.5707], ["O", 0.7543, 0.239, 0.6462], ["Zr", 0.842, 0.1175, 0.78], ["N", 0.3233, 0.4924, 0.0672], ["Zr", 0.9011, 0.356, 0.5922], ["Zr", 0.5962, 0.0537, 0.4626], ["O", 0.6964, 0.7616, 0.2938], ["Zr", 0.1162, 0.1421, 0.4766], ["N", 0.5142, 0.6545, 0.6098], ["Zr", 0.225, 0.376, 0.1891], ["O", 0.7581, 0.4914, 0.6247], ["O", 0.6336, 0.5504, 0.3819], ["O", 0.0647, 0.5827, 0.4806], ["Zr", 0.5888, 0.5261, 0.7309], ["O", 0.9151, 0.9878, 0.9172], ["O", 0.7042, 0.6545, 0.8088], ["Zr", 0.5737, 0.2408, 0.7426], ["O", 0.4107, 0.2801, 0.836], ["O", 0.5391, 0.3794, 0.6117], ["O", 0.1841, 0.9962, 0.1069], ["N", 0.0565, 0.4713, 0.1959], ["O", 0.2937, 0.8425, 0.5806], ["O", 0.8992, 0.2237, 0.9389], ["N", 0.5324, 0.6753, 0.1192], ["Zr", 0.1683, 0.4847, 0.606], ["O", 0.686, 0.2101, 0.3959], ["O", 0.0695, 0.3302, 0.5153], ["Zr", 0.2643, 0.6051, 0.9185], ["O", 0.2661, 0.5259, 0.2997], ["O", 0.5029, 0.1525, 0.5844], ["N", 0.1457, 0.0258, 0.8711], ["Zr", 0.8565, 0.8452, 0.0362], ["O", 0.5049, 0.3297, 0.3606], ["O", 0.0859, 0.2294, 0.1719], ["Zr", 0.3132, 0.0961, 0.2114], ["O", 0.9762, 0.235, 0.7204]]}, "structure_after_r2scan": {"lattice_angstrom": [[11.069, 0.094, -0.184], [0.094, 10.918, 0.102], [-0.184, 0.102, 11.085]], "sites_fractional": [["Zr", 0.2486, 0.1854, 0.7987], ["Zr", 0.0757, 0.88, 0.2378], ["Zr", 0.5671, 0.8702, 0.1983], ["O", 0.828, 0.3939, 0.4219], ["Zr", 0.9243, 0.3373, 0.2803], ["O", 0.2557, 0.2355, 0.3616], ["N", 0.6038, 0.4125, 0.1231], ["Zr", 0.6831, 0.5882, 0.2036], ["O", 0.2525, 0.6047, 0.7213], ["O", 0.9767, 0.4937, 0.7059], ["O", 0.2566, 0.1781, 0.61], ["Zr", 0.3823, 0.7379, 0.7085], ["O", 0.1765, 0.3648, 0.754], ["N", 0.9396, 0.7416, 0.8978], ["N", 0.4631, 0.5781, 0.8654], ["Zr", 0.4779, 0.4056, 0.968], ["O", 0.2245, 0.7544, 0.306], ["Zr", 0.5916, 0.7207, 0.9466], ["Zr", 0.0497, 0.0997, 0.0193], ["Zr", 0.1085, 0.5985, 0.3079], ["O", 0.2806, 0.7327, 0.0494], ["Zr", 0.3639, 0.6461, 0.1878], ["O", 0.1478, 0.2538, 0.9472], ["O", 0.3, 0.4423, 0.5279], ["O", 0.7705, 0.6728, 0.0551], ["O", 0.0579, 0.0083, 0.5689], ["O", 0.7743, 0.0033, 0.4659], ["Zr", 0.6268, 0.7182, 0.4761], ["Zr", 0.2908, 0.9175, 0.9537], ["O", 0.5425, 0.884, 0.4906], ["Zr", 0.9501, 0.5819, 0.0538], ["Zr", 0.5802, 0.2461, 0.2137], ["Zr", 0.3449, 0.8743, 0.4162], ["O", 0.9581, 0.9006, 0.3671], ["O", 0.6481, 0.031, 0.2581], ["N", 0.4272, 0.9722, 0.0997], ["Zr", 0.6439, 0.3842, 0.4682], ["Zr", 0.837, 0.0604, 0.2839], ["O", 0.2006, 0.9934, 0.3526], ["Zr", 0.5458, 0.034, 0.9608], ["O", 0.6008, 0.1898, 0.0336], ["N", 0.9368, 0.9839, 0.1448], ["Zr", 0.7588, 0.3387, 0.0234], ["O", 0.8727, 0.4564, 0.9317], ["O", 0.6571, 0.0931, 0.814], ["O", 0.0943, 0.5272, 0.9434], ["O", 0.3922, 0.2406, 0.1557], ["Zr", 0.9122, 0.893, 0.5384], ["Zr", 0.0336, 0.8762, 0.804], ["O", 0.4625, 0.8347, 0.8597], ["O", 0.8298, 0.4738, 0.1638], ["N", 0.0053, 0.715, 0.177], ["O", 0.9679, 0.1674, 0.3615], ["O", 0.8785, 0.9718, 0.7012], ["Zr", 0.024, 0.3665, 0.863], ["O", 0.9979, 0.7636, 0.6605], ["O", 0.212, 0.792, 0.8388], ["Zr", 0.8658, 0.6506, 0.7241], ["Zr", 0.3734, 0.2865, 0.4933], ["N", 0.6621, 0.8917, 0.0261], ["N", 0.6361, 0.3743, 0.8574], ["O", 0.4538, 0.7623, 0.3156], ["O", 0.3823, 0.0571, 0.8631], ["N", 0.8057, 0.2309, 0.1823], ["O", 0.4298, 0.0376, 0.3514], ["O", 0.7818, 0.7489, 0.5732], ["O", 0.7459, 0.2476, 0.6397], ["Zr", 0.8384, 0.1213, 0.7855], ["N", 0.3246, 0.4839, 0.0556], ["Zr", 0.892, 0.362, 0.598], ["Zr", 0.598, 0.0551, 0.4538], ["O", 0.6986, 0.7596, 0.2949], ["Zr", 0.1204, 0.1447, 0.4776], ["N", 0.5128, 0.6597, 0.6101], ["Zr", 0.2355, 0.3674, 0.1769], ["O", 0.7522, 0.5025, 0.6241], ["O", 0.6288, 0.5487, 0.3804], ["O", 0.0617, 0.5802, 0.4729], ["Zr", 0.5937, 0.5296, 0.7302], ["O", 0.9168, 0.9878, 0.9152], ["O", 0.7035, 0.6595, 0.8112], ["Zr", 0.5695, 0.2437, 0.7385], ["O", 0.4115, 0.2832, 0.834], ["O", 0.5301, 0.3876, 0.6124], ["O", 0.1837, 0.9673, 0.1049], ["N", 0.0606, 0.4475, 0.1998], ["O", 0.3052, 0.8454, 0.5814], ["O", 0.9028, 0.2204, 0.9446], ["N", 0.5353, 0.6767, 0.1166], ["Zr", 0.1585, 0.489, 0.612], ["O", 0.6728, 0.2186, 0.3835], ["O", 0.0541, 0.3267, 0.5196], ["Zr", 0.2549, 0.6033, 0.916], ["O", 0.278, 0.5137, 0.2863], ["O", 0.5077, 0.1575, 0.5737], ["N", 0.146, 0.0286, 0.8715], ["Zr", 0.8524, 0.8518, 0.0322], ["O", 0.4903, 0.34, 0.3647], ["O", 0.1452, 0.1907, 0.1631], ["Zr", 0.3009, 0.0872, 0.212], ["O", 0.9652, 0.2422, 0.7282]]}, "run_times": ["r²SCAN and HSE06 on the channel's crystal in our DFT code (8 atoms): 8 s on 16 vCPUs (Intel Xeon).", "melt, quench and vibrations of the glass with PET-MAD, 6 runs (101 atoms): 2,112 to 2,162 s each on 4 vCPUs (AMD EPYC).", "r²SCAN relaxation of the glass in our DFT code, 6 runs (101 atoms): 88 to 740 s each on 16 vCPUs (AMD EPYC).", "levels of the glass in our DFT code, once with HSE06 and twice with dielectric-dependent PBE0, 6 runs (101 atoms): 194 to 850 s each on 16 vCPUs (AMD EPYC, Intel Xeon).", "melt and quench of the insulator on the channel with PET-MAD, 10 runs (275 atoms): 688 to 2,676 s each on 16 vCPUs (AMD EPYC, Intel Xeon).", "r²SCAN relaxation of the stack in our DFT code, 10 runs (371 atoms): 179 to 554 s each on 16 vCPUs (AMD EPYC, Intel Xeon)."]}